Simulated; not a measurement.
{"formula": "CsYUSe5", "space_group": "Cmcm", "property": "relaxed structure and formation energy", "method": {"name": "r²SCAN+rVV10", "program": "dft", "known_error": "On compounds of Pa to Cm in our tests, with or without rVV10, it missed over 50 measured formation enthalpies by 0.07 to 0.08 eV per atom and 147 volumes by 2.2% on average. Its competing phases and elements may have used any of our builds. Put on one zero, their energies agreed within 0.13 meV per atom in nine of ten, but about one magnetic run in fifty ended in another state."}, "notes": ["A learned potential took the relaxation's first steps, and DFT finished it. No distortion of lower symmetry was looked for, except any that an order of spins or orbitals brings, so the crystal may be unstable against one.", "The values with spin–orbit coupling rest on a further run, with no atom moved and the spins started along c. All the others leave it out. With Pa to Cm we haven't tested the coupling's effect on the formation energy against measurement, and it can differ much between functionals and between programs.", "The hull is built from a list of measured and predicted phases of these elements, in the same method. Most of those were relaxed by a learned potential and then loosely by DFT, which in a few left the potential's cell as it was.", "In our tests the cohesive energies of 22 transition metals missed by 0.4 eV per atom on average, and a compound carries its elements' errors in proportion.", "In our tests the cohesive energies of Th to Cm missed by up to 1 eV per atom.", "A label such as Se1 counts that element's sites, in the structure's order.", "The formation energy is relative to bcc Cs, hcp Y (ferromagnetic in r²SCAN+rVV10, unlike the real metal; the moments lower that metal by about 40 meV per Y atom), α-U and trigonal Se.", "Our list of phases has no other structure of this formula, so none was compared.", "A partly filled 5f shell has several states in r²SCAN, and a calculation can end in one that is up to 0.1 eV per atom above the lowest, with another gap and another ranking of the magnetic orders.", "The moments on uranium are the spins alone, without the orbital moment, which opposes the spin and is usually as large or larger. The real moments on uranium, and their order, may be quite different, or they may vanish.", "Uranium has no stable isotope, so this crystal is radioactive.", "Its gap is called direct or indirect in the zone of the magnetic cell, which is twice as large as the crystal's primitive cell and folds its bands. r²SCAN puts the filled 5f levels of uranium too high and the empty ones too low, so the real gap may be much wider than r²SCAN's.", "r²SCAN+rVV10 can choose the wrong magnetic order, or give one to a crystal that really has none."], "structure": {"cell": {"a": 4.111, "b": 21.41, "c": 11.085}, "sites": [["Cs", "4c", 0, 0.1591, 0.25], ["Y", "4a", 0, 0, 0], ["U", "4c", 0, 0.3784, 0.25], ["Se", "4c", 0, 0.9751, 0.25], ["Se", "8f", 0, 0.2036, 0.6433], ["Se", "8f", 0, 0.4084, 0.5107]], "relaxed_in": "r²SCAN+rVV10", "before_relaxation": {"source": "a calculated one, made by putting other elements into a structure from the Materials Project or the Crystallography Open Database and relaxing it with the learned potential PET-OMat", "space_group": "Cmcm", "cell": {"a": 4.127, "b": 22.047, "c": 11.157}, "sites": [["Cs", "4c", 0, 0.163, 0.25], ["Y", "4a", 0, 0, 0], ["U", "4c", 0, 0.3833, 0.25], ["Se", "4c", 0, 0.9772, 0.25], ["Se", "8f", 0, 0.196, 0.6431], ["Se", "8f", 0, 0.4102, 0.5092]]}}, "values": {"formation_energy_eV_per_atom": -1.646, "energy_above_hull_meV_per_atom": 0, "cohesive_energy_eV_per_atom": 4.73, "band_gap_eV": 0.6, "gap_is_direct": false, "least_direct_gap_eV": 0.78, "density_g_per_cm3": 5.82, "volume_Å3_per_atom": 30.49, "magnetic_order": "antiferromagnetic", "kind_of_order_is_decided_in_this_method": true, "net_moment_μB_per_formula_unit": 0.0, "formation_energy_with_spin_orbit_eV_per_atom": -1.646, "band_gap_with_spin_orbit_eV": 0.52, "dimensions_of_bonding": 3, "is_polar": false, "nearest_neighbours_Å": {"Se–Se": 2.36, "Y–Se": 2.82, "U–Se": 2.92, "Cs–Se": 3.65}, "neighbours": {"Cs": "9 Se (4 at 3.65, 4 at 3.78 and 1 at 3.94 Å) [2 more Se at 4.46 Å]", "Y": "6 Se (2 at 2.82 and 4 at 2.84 Å) [YSe₆ octahedron, angles 85 to 95°]", "U": "8 Se (2 at 2.92, 4 at 2.95 and 2 at 2.96 Å)", "Se1": "2 Y at 2.82 Å, 2 U at 2.92 Å and 1 Cs at 3.94 Å", "Se2": "1 Se at 2.36 Å, 2 U at 2.95 Å and 2 Cs at 3.78 Å", "Se3": "2 Y at 2.84 Å, 1 U at 2.96 Å and 2 Cs at 3.65 Å"}, "lowest_mixture_of_other_formulas": [{"formula": "CsU2Se6", "space_group": "Immm", "share_of_atoms": 0.562, "formation_energy_eV_per_atom": -1.38, "structure_is_from": "our own calculations"}, {"formula": "CsY3Se5", "space_group": "Pnma", "share_of_atoms": 0.281, "formation_energy_eV_per_atom": -2.151, "structure_is_by_analogy": true}, {"formula": "CsYSe4", "space_group": "P4/nbm", "share_of_atoms": 0.094, "formation_energy_eV_per_atom": -1.384, "structure_is_from": "Alexandria"}, {"formula": "CsYSe2", "space_group": "R-3m", "share_of_atoms": 0.062, "formation_energy_eV_per_atom": -2.045, "structure_is_by_analogy": true}], "energy_above_that_mixture_meV_per_atom": -8}, "notes_on_the_results": {"notes": ["Through its 6 Se, Y shares edges with 2 Y and 4 U, and corners with 2 Y (Y–Se–Y 158°). Through its 8 Se, U shares faces with 2 U, and edges with 4 Y. That count leaves out Cs."]}, "run_times": {"relaxation_and_ground_state": ["The learned potential PET-OMat, first guess at the structure, which DFT may not use (16 atoms): 10 s on 4 vCPUs (Intel Xeon).", "r²SCAN+rVV10 single point, 3 runs (16 atoms, spin-polarised): from 87 s (24 k-points, light settings) to 2.7 min (20 k-points) on 4 vCPUs (Intel Xeon), summing to 6.0 min.", "r²SCAN+rVV10 single point, 7 runs (spin-polarised): from 25 s (16 atoms, 36 k-points, light settings) to 20 min (32 atoms, 40 k-points) on 16 vCPUs (Intel Xeon), summing to 27 min.", "r²SCAN+rVV10 relaxation, 4 runs (spin-polarised): from 2.6 min (16 atoms, 40 k-points, 9 steps) to 16 min (32 atoms, 24 k-points, 5 steps) on 16 vCPUs, summing to 34 min.", "r²SCAN+rVV10 relaxation (32 atoms, 20 k-points, spin-polarised, 5 steps): 16 min on 32 vCPUs (Intel Xeon).", "r²SCAN+rVV10 single point (16 atoms, 24 k-points, light settings): 16 s on 4 vCPUs (Intel Xeon).", "r²SCAN+rVV10 single point, 5 runs (32 atoms, spin-polarised): from 35 s (18 k-points, light settings) to 4.7 min (40 k-points) on 16 vCPUs (Intel Xeon), summing to 8.5 min.", "r²SCAN+rVV10 relaxation, with its SCF unconverged (32 atoms, 20 k-points, spin-polarised): 5.4 min on 16 vCPUs (Intel Xeon).", "r²SCAN+rVV10 single point with band energies, 4 runs (32 atoms, spin-polarised): from 14 min (12 k-points, bands at 11 k-points) to 46 min (40 k-points, bands at 75 k-points) on 16 vCPUs (Intel Xeon), summing to 2.1 h.", "r²SCAN+rVV10+SOC single point with band energies, with its SCF unconverged (32 atoms, 12 k-points, bands at 11 k-points): 75 min on 16 vCPUs (Intel Xeon).", "r²SCAN+rVV10+SOC single point with band energies (32 atoms, 12 k-points, bands at 11 k-points): 72 min on 32 vCPUs (Intel Xeon).", "Together these used 121 vCPU-hours."]}}